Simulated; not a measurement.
{"series": "β-Hydride elimination from OMe in M(OMe)3, in the gas", "what_changes": "the central atom, M", "about": "These values are gathered from the members' own records, and the series may have further members that aren't given here. A pair of members is compared in the methods that have both. The methods disagree on it if two put it in opposite orders, each by more than any stated margin, and it's otherwise too close to tell if one is within that margin. Signs are counted likewise. A percentage is null where the mean size is within the margin. Agreement between methods doesn't show that they're right.", "quantities": [{"quantity": "the reaction's enthalpy at 298 K, in kJ/mol", "methods_and_checks": ["Single points, in Gaussian bases, on PBE0-D3(BJ) structures, with shared vibrational and spin–orbit terms. CCSD(T) is in a triple-zeta basis, with MP2's correction to quadruple zeta. A member may never have been made. The check that follows covers only the members that are marked as within it. On 16 measured enthalpies of reductive elimination (of H2, CH4, SiH4 or a halogen, mostly from groups 13 and 14), ωB97M-V is off by a mean of 11 kJ/mol (3.7%), and passes the marks that were set beforehand."], "members": [{"member": "Sc(OMe)3", "ωB97M-V": 260.5, "PBE0-D3(BJ)": 274.5, "r²SCAN-D4": 277.3, "ωB97M(2)": 265.1, "CCSD(T)": 267.7}, {"member": "Y(OMe)3", "ωB97M-V": 261.8, "PBE0-D3(BJ)": 273.5, "r²SCAN-D4": 274.6, "ωB97M(2)": 263.6, "CCSD(T)": 263.0}, {"member": "La(OMe)3", "ωB97M-V": 266.0, "PBE0-D3(BJ)": 275.1, "r²SCAN-D4": 275.7, "ωB97M(2)": 267.1, "CCSD(T)": 263.3}, {"member": "Lu(OMe)3", "ωB97M-V": 248.9, "PBE0-D3(BJ)": 259.9, "r²SCAN-D4": 262.5, "ωB97M(2)": 250.8, "CCSD(T)": 251.2}, {"member": "B(OMe)3", "ωB97M-V": 209.6, "PBE0-D3(BJ)": 216.1, "r²SCAN-D4": 215.6, "ωB97M(2)": 206.2, "CCSD(T)": 206.6}, {"member": "Al(OMe)3", "ωB97M-V": 207.8, "PBE0-D3(BJ)": 214.5, "r²SCAN-D4": 216.5, "ωB97M(2)": 204.5, "CCSD(T)": 208.5}, {"member": "Ga(OMe)3", "ωB97M-V": 116.8, "PBE0-D3(BJ)": 126.2, "r²SCAN-D4": 124.8, "ωB97M(2)": 120.1, "CCSD(T)": 121.5}, {"member": "In(OMe)3", "ωB97M-V": 83.0, "PBE0-D3(BJ)": 93.3, "r²SCAN-D4": 94.2, "ωB97M(2)": 87.2, "CCSD(T)": 86.3}, {"member": "P(OMe)3", "ωB97M-V": 161.3, "PBE0-D3(BJ)": 163.8, "r²SCAN-D4": 165.0, "ωB97M(2)": 158.3, "CCSD(T)": 155.9}, {"member": "As(OMe)3", "ωB97M-V": 129.8, "PBE0-D3(BJ)": 134.6, "r²SCAN-D4": 136.4, "ωB97M(2)": 130.2, "CCSD(T)": 125.1}, {"member": "Sb(OMe)3", "ωB97M-V": 140.8, "PBE0-D3(BJ)": 145.3, "r²SCAN-D4": 149.2, "ωB97M(2)": 142.0, "CCSD(T)": 138.3}, {"member": "Bi(OMe)3", "ωB97M-V": 126.5, "PBE0-D3(BJ)": 132.5, "r²SCAN-D4": 137.1, "ωB97M(2)": 129.9, "CCSD(T)": 125.8}], "agreement": {"margin": 4.0, "all methods": {"on_each_member's_sign": {"agree": 12, "disagree": 0}, "on_each_pair's_order": {"agree": 60, "disagree": 1, "too_close_to_tell": 5}}, "PBE0-D3(BJ) against ωB97M-V": {"on_each_member's_sign": {"agree": 12, "disagree": 0}, "on_each_pair's_order": {"agree": 61, "disagree": 0, "too_close_to_tell": 5}, "mean_difference": 8.04, "mean_absolute_difference_as_percent_of_the_mean_size": 4.4, "mean_absolute_difference_in_changes_between_members_as_percent_of_their_mean_size": 5.2}, "r²SCAN-D4 against ωB97M-V": {"on_each_member's_sign": {"agree": 12, "disagree": 0}, "on_each_pair's_order": {"agree": 61, "disagree": 0, "too_close_to_tell": 5}, "mean_difference": 9.67, "mean_absolute_difference_as_percent_of_the_mean_size": 5.2, "mean_absolute_difference_in_changes_between_members_as_percent_of_their_mean_size": 5.5}, "ωB97M(2) against ωB97M-V": {"on_each_member's_sign": {"agree": 12, "disagree": 0}, "on_each_pair's_order": {"agree": 61, "disagree": 0, "too_close_to_tell": 5}, "mean_difference": 1.02, "mean_absolute_difference_as_percent_of_the_mean_size": 1.4, "mean_absolute_difference_in_changes_between_members_as_percent_of_their_mean_size": 4.3}, "CCSD(T) against ωB97M-V": {"on_each_member's_sign": {"agree": 12, "disagree": 0}, "on_each_pair's_order": {"agree": 60, "disagree": 1, "too_close_to_tell": 5}, "mean_difference": 0.0333, "mean_absolute_difference_as_percent_of_the_mean_size": 1.7, "mean_absolute_difference_in_changes_between_members_as_percent_of_their_mean_size": 6.0}}}, {"quantity": "the saddle point's enthalpy over the separate reactants at 298 K, in kJ/mol", "methods_and_checks": ["Single points, in Gaussian bases, on PBE0-D3(BJ) structures, with shared vibrational and spin–orbit terms. CCSD(T) is in a triple-zeta basis, with MP2's correction to quadruple zeta. A member may never have been made. The check that follows covers only the members that are marked as within it. A check on 9 measured activation energies (of β-hydride elimination from alkyls of B, Al and Ga, and of the decay of SiH4, Si2H6 and GeH4) missed its marks, as only 5 gave a saddle in PBE0. With ωB97M-V added for such saddles, 9 of the same cases give one, and ωB97M-V is off by a mean of 10 kJ/mol (6.3%), and most on Si2H6, whose saddle lies under its products. Its changes between like molecules are 83% off, and too few are clear for a verdict."], "members": [{"member": "Sc(OMe)3", "note": "In enthalpy the saddle lies below the separate products, so parting those takes more than this barrier.", "ωB97M-V": 180.2, "PBE0-D3(BJ)": 192.1, "r²SCAN-D4": 188.0, "ωB97M(2)": 182.2, "CCSD(T)": 180.7}, {"member": "Y(OMe)3", "note": "In enthalpy the saddle lies below the separate products, so parting those takes more than this barrier.", "ωB97M-V": 178.6, "PBE0-D3(BJ)": 189.4, "r²SCAN-D4": 185.3, "ωB97M(2)": 180.0, "CCSD(T)": 178.2}, {"member": "La(OMe)3", "note": "In enthalpy the saddle lies below the separate products, so parting those takes more than this barrier. ", "ωB97M-V": 193.5, "PBE0-D3(BJ)": 206.4, "r²SCAN-D4": 208.1, "ωB97M(2)": 194.0, "CCSD(T)": 190.1}, {"member": "Lu(OMe)3", "note": "In enthalpy the saddle lies below the separate products, so parting those takes more than this barrier.", "ωB97M-V": 163.3, "PBE0-D3(BJ)": 173.3, "r²SCAN-D4": 166.2, "ωB97M(2)": 163.1, "CCSD(T)": 164.4}, {"member": "B(OMe)3", "ωB97M-V": 310.0, "PBE0-D3(BJ)": 302.6, "r²SCAN-D4": 295.4, "ωB97M(2)": 314.2, "CCSD(T)": 316.3}, {"member": "Al(OMe)3", "note": "In enthalpy the saddle lies below the separate products, so parting those takes more than this barrier.", "ωB97M-V": 196.0, "PBE0-D3(BJ)": 195.7, "r²SCAN-D4": 188.3, "ωB97M(2)": 197.6, "CCSD(T)": 200.9}, {"member": "Ga(OMe)3", "ωB97M-V": 168.0, "PBE0-D3(BJ)": 163.8, "r²SCAN-D4": 153.4, "ωB97M(2)": 173.2, "CCSD(T)": 173.6}, {"member": "In(OMe)3", "ωB97M-V": 133.0, "PBE0-D3(BJ)": 129.9, "r²SCAN-D4": 119.6, "ωB97M(2)": 138.2, "CCSD(T)": 137.9}, {"member": "P(OMe)3", "ωB97M-V": 270.4, "PBE0-D3(BJ)": 256.1, "r²SCAN-D4": 245.2, "ωB97M(2)": 273.6, "CCSD(T)": 277.0}, {"member": "As(OMe)3", "ωB97M-V": 223.1, "PBE0-D3(BJ)": 206.9, "r²SCAN-D4": 196.5, "ωB97M(2)": 225.8, "CCSD(T)": 226.3}, {"member": "Sb(OMe)3", "ωB97M-V": 197.0, "PBE0-D3(BJ)": 182.3, "r²SCAN-D4": 172.9, "ωB97M(2)": 198.5, "CCSD(T)": 197.0}, {"member": "Bi(OMe)3", "ωB97M-V": 175.2, "PBE0-D3(BJ)": 161.8, "r²SCAN-D4": 154.2, "ωB97M(2)": 177.4, "CCSD(T)": 176.1}], "agreement": {"margin": 4.0, "all methods": {"on_each_member's_sign": {"agree": 12, "disagree": 0}, "on_each_pair's_order": {"agree": 53, "disagree": 7, "too_close_to_tell": 6}}, "PBE0-D3(BJ) against ωB97M-V": {"on_each_member's_sign": {"agree": 12, "disagree": 0}, "on_each_pair's_order": {"agree": 54, "disagree": 4, "too_close_to_tell": 8}, "mean_difference": -2.33, "mean_absolute_difference_as_percent_of_the_mean_size": 5.0, "mean_absolute_difference_in_changes_between_members_as_percent_of_their_mean_size": 25.2}, "r²SCAN-D4 against ωB97M-V": {"on_each_member's_sign": {"agree": 12, "disagree": 0}, "on_each_pair's_order": {"agree": 53, "disagree": 5, "too_close_to_tell": 8}, "mean_difference": -9.6, "mean_absolute_difference_as_percent_of_the_mean_size": 7.5, "mean_absolute_difference_in_changes_between_members_as_percent_of_their_mean_size": 31.9}, "ωB97M(2) against ωB97M-V": {"on_each_member's_sign": {"agree": 12, "disagree": 0}, "on_each_pair's_order": {"agree": 61, "disagree": 0, "too_close_to_tell": 5}, "mean_difference": 2.46, "mean_absolute_difference_as_percent_of_the_mean_size": 1.3, "mean_absolute_difference_in_changes_between_members_as_percent_of_their_mean_size": 3.8}, "CCSD(T) against ωB97M-V": {"on_each_member's_sign": {"agree": 12, "disagree": 0}, "on_each_pair's_order": {"agree": 60, "disagree": 0, "too_close_to_tell": 6}, "mean_difference": 2.52, "mean_absolute_difference_as_percent_of_the_mean_size": 1.6, "mean_absolute_difference_in_changes_between_members_as_percent_of_their_mean_size": 7.1}}}]}